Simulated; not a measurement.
{"formula": "MnAu8Zn2", "space_group": "C2/m", "property": "plasma frequency and Fermi velocity", "method": {"name": "r²SCAN", "program": "The DFT code and BoltzTraP2 26.3.1", "known_error": "In our tests on 28 metals, its plasma frequencies missed the measured ones by 13% in the median and were mostly too high, most of all in the magnets Fe and FeSn, at 1.7 and 2.6 times the measured."}, "notes": ["BoltzTraP2 interpolated the bands from 2481 irreducible k-points. The sums over the Fermi surface are at 300 K, without spin–orbit coupling. The plasma frequency is Drude's, unscreened. All electrons are taken to have one mean free path λ, which isn't calculated. Correlations that make electrons heavier are left out.", "These are the figures of the magnetic order that is given, and can change much with that order.", "The remaining notes are on the crystal's structure and ground state.", "r²SCAN can give a metal moments that are too large, or that the real one lacks, and can choose the wrong order."], "values": {"plasma_frequency_eV": 6.31, "rms_fermi_velocity_1e5_m_per_s": 10.2, "resistivity_times_mean_free_path_1e-16_ohm_m2": 13.3, "lowest_plasma_frequency_eV": 5.93, "highest_plasma_frequency_eV": 6.66, "resistivity_times_mean_free_path_along_best_axis_1e-16_ohm_m2": 12.2, "resistivity_times_mean_free_path_along_worst_axis_1e-16_ohm_m2": 14.7, "spin_polarisation_of_current_percent": 32}, "structure": {"cell": {"a": 14.457, "b": 4.086, "c": 6.602, "beta": 109.47}, "sites": [["Mn", "2a", 0, 0, 0], ["Au", "4i", 0.1038, 0, 0.4569], ["Au", "4i", 0.1771, 0, 0.9205], ["Au", "4i", 0.3528, 0, 0.794], ["Au", "4i", 0.4595, 0, 0.2678], ["Zn", "4i", 0.2815, 0, 0.3458]], "relaxed_in": "r²SCAN", "starting_structure": "a calculated one from the Alexandria database"}, "ground_state": {"method": "r²SCAN", "program": "dft", "energy_above_hull_meV_per_atom": 9, "magnetic_order": "ferromagnetic"}, "notes_on_the_results": {"notes": ["The plasma frequency is 6.66 eV along b, 6.32 at 13° from [10−1] and 5.93 at 30° from [101], with a root mean square of 6.31.", "The resistivity times λ is 12.2 × 10⁻¹⁶ Ω m² along b, 13.1 at 23° from [10−1] and 14.7 at 19° from [101], with a harmonic mean of 13.3.", "The mean plasma frequency is 5.12 eV for the majority spin and 3.69 eV for the minority spin, which add in squares. In these sums the two spins have 0.13 and 0.12 states per eV and atom, with root-mean-square velocities of 11.4 and 8.61 × 10⁵ m/s. With one relaxation time, the current's spin polarisation is 32%, in favour of the majority spin."]}, "run_times": {"this_property": ["r²SCAN single point with band energies, 14 runs (11 atoms, 576 k-points, spin-polarised): from 36 s (bands at 121 k-points) to 77 s (bands at 320 k-points) on 16 vCPUs (AMD EPYC), summing to 13 min.", "BoltzTraP2, band interpolation and Boltzmann transport, 4 runs (11 atoms, 9 bands): from 26 s (121 irreducible k-points) to 71 s (2,481 irreducible k-points) on 4 vCPUs (AMD EPYC), summing to 2.6 min.", "Together these used 3.6 vCPU-hours."]}}